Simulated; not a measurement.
{"material": "amorphous Zr₀.₈Al₀.₂O₁.₃₈N₀.₃₅ on Ge", "family": "amorphous insulators on silicon, germanium and other cubic channels", "design": {"channel": "Ge", "host": "Zr", "guest": "Al", "share": 0.2, "nitrogen": 0.2}, "what": "one periodic stack of amorphous Zr₀.₈Al₀.₂O₁.₃₈N₀.₃₅ and Ge(001), with two interfaces", "formula": "Al10Zr40Ge88N20O81", "method": "A stack is periodic, with two abrupt interfaces on Ge(001), and has no native oxide, interlayer, hydrogen or fixed charge. The insulator has just enough extra anions to take the electrons of the faces' cut bonds. The insulator was melted and quenched between the faces by the learned potential PET-MAD, with every mass set to 25 u, under restraints that keep the channel whole, its back bonds free of anions, the anions apart and the film unpolarised. Then r²SCAN relaxed it for up to about eight steps at one k-point, with the channel's inner planes held, and lined up the two sides by the potentials at their atoms. The insulator's edges are medians over 6 cells of the glass alone, which PET-MAD quenched and r²SCAN relaxed. They are from PBE0 with 1/ε∞ of exact exchange, in one snapshot of PET-MAD's zero-point and 300 K vibrations. The channel's edges are HSE06's at r²SCAN's lattice, with the valence edge raised as spin–orbit coupling raises r²SCAN's. The code is our DFT code, but for the channel's lattice and spin–orbit shift and the glass's ε∞, which are VASP's.", "check_against_measurements": {"summary": "This method failed its check, against internal photoemission from one group on 12 channels and photoemission from seven groups on silicon. Between channels, a change in the insulator's conduction edge over the channel's valence edge was 0.68 eV off (root mean square), where 0.5 was allowed and predicting no change gives 0.70. A change of insulator was 0.69 eV off for electrons, against 0.64, and 0.87 for holes, against 0.92. Without silica, both were about twice as far off as predicting no change. Against internal photoemission, the conduction edges of insulators other than silica lay 0.5 eV too low on silicon, on average, and 0.5 eV too high on germanium. Barriers for holes were 0.7 eV too high on average, and Al₂O₃'s and HfO₂'s on silicon 0.9 to 2.3 eV too high. Nine of the alloy channels weren't compared, SiGe among them. The channel's gap, which the barrier for electrons subtracts, is unchecked, as are the density, the permittivity and the bonds.", "properties": {}}, "caveats": ["The potential feels no long-range field, and it sets where the ions near the interface end up, and so the interface's dipole. Melting eight pairs again in r²SCAN moved their mean barriers by up to 0.7 eV, and the standard errors leave that out.", "A stack has a gap if r²SCAN gives it over 0.3 eV at its one k-point. The others are averaged in, and the mean is unsound if they are the majority.", "By our own rule, a cell is partly crystallised if its cations' strongest Bragg peak is over half a perfect crystal's. Glassy ones have 0.15 to 0.4 of it, and some lie between.", "The hybrid's gaps of these glasses can miss those of real films by about 2 eV either way. Silica's is 9.9 eV against a measured 8.9 (Afanas'ev and Stesmans, 2000)."], "this_stack": {"electron_barrier_ev": 2.219, "hole_barrier_ev": 1.577, "r2scan_gap_at_one_k_point_ev": 0.308}, "mean_of_all_stacks": {"electron_barrier_ev": 1.88, "hole_barrier_ev": 1.919, "percent_with_a_gap": 80.0}, "partly_crystallised": false, "strongest_bragg_peak_of_the_cations": 0.159, "mean_atom_of_the_channel_faces": {"bonds_to_insulator_anions": 1.875, "bonds_to_insulator_cations": 0.062, "bonds_along_the_face": 0.125, "share_with_under_four_bonds": 0.0}, "largest_force_left_ev_angstrom": 0.138, "quench_ps": 13.8, "structure_from_learned_potential": {"lattice_angstrom": [[11.361, 0.0, 0.0], [0.0, 11.361, 0.0], [0.0, 0.0, 31.696]], "sites_fractional": [["Ge", 0.9786, 0.9804, 0.4513], ["Ge", 0.2654, 0.2719, 0.4504], ["Ge", 0.0613, 0.5418, 0.4502], ["Ge", 0.2366, 0.7152, 0.4498], ["Ge", 0.5348, 0.024, 0.4518], ["Ge", 0.7507, 0.239, 0.4382], ["Ge", 0.4913, 0.4982, 0.4433], ["Ge", 0.7742, 0.7687, 0.4499], ["Ge", 0.1321, 0.3822, 0.4025], ["Ge", 0.3832, 0.1301, 0.4079], ["Ge", 0.13, 0.8715, 0.4092], ["Ge", 0.373, 0.6277, 0.3989], ["Ge", 0.6264, 0.3787, 0.4006], ["Ge", 0.8877, 0.1174, 0.3983], ["Ge", 0.6306, 0.8732, 0.4046], ["Ge", 0.8921, 0.6282, 0.4079], ["Ge", 0.0048, 0.2558, 0.3584], ["Ge", 0.2539, 0.0012, 0.363], ["Ge", 0.0055, 0.7547, 0.3598], ["Ge", 0.2524, 0.5002, 0.356], ["Ge", 0.5, 0.2507, 0.3584], ["Ge", 0.7502, 0.9992, 0.3577], ["Ge", 0.5019, 0.7553, 0.3587], ["Ge", 0.7593, 0.506, 0.3606], ["Ge", 0.125, 0.125, 0.3136], ["Ge", 0.375, 0.375, 0.3136], ["Ge", 0.125, 0.625, 0.3136], ["Ge", 0.375, 0.875, 0.3136], ["Ge", 0.625, 0.125, 0.3136], ["Ge", 0.875, 0.375, 0.3136], ["Ge", 0.625, 0.625, 0.3136], ["Ge", 0.875, 0.875, 0.3136], ["Ge", 0.0, 0.0, 0.2688], ["Ge", 0.25, 0.25, 0.2688], ["Ge", 0.0, 0.5, 0.2688], ["Ge", 0.25, 0.75, 0.2688], ["Ge", 0.5, 0.0, 0.2688], ["Ge", 0.75, 0.25, 0.2688], ["Ge", 0.5, 0.5, 0.2688], ["Ge", 0.75, 0.75, 0.2688], ["Ge", 0.125, 0.375, 0.224], ["Ge", 0.375, 0.125, 0.224], ["Ge", 0.125, 0.875, 0.224], ["Ge", 0.375, 0.625, 0.224], ["Ge", 0.625, 0.375, 0.224], ["Ge", 0.875, 0.125, 0.224], ["Ge", 0.625, 0.875, 0.224], ["Ge", 0.875, 0.625, 0.224], ["Ge", 0.0, 0.25, 0.1792], ["Ge", 0.25, 0.0, 0.1792], ["Ge", 0.0, 0.75, 0.1792], ["Ge", 0.25, 0.5, 0.1792], ["Ge", 0.5, 0.25, 0.1792], ["Ge", 0.75, 0.0, 0.1792], ["Ge", 0.5, 0.75, 0.1792], ["Ge", 0.75, 0.5, 0.1792], ["Ge", 0.125, 0.125, 0.1344], ["Ge", 0.375, 0.375, 0.1344], ["Ge", 0.125, 0.625, 0.1344], ["Ge", 0.375, 0.875, 0.1344], ["Ge", 0.625, 0.125, 0.1344], ["Ge", 0.875, 0.375, 0.1344], ["Ge", 0.625, 0.625, 0.1344], ["Ge", 0.875, 0.875, 0.1344], ["Ge", 0.9953, 0.0103, 0.0881], ["Ge", 0.2461, 0.2502, 0.089], ["Ge", 0.0009, 0.5057, 0.0893], ["Ge", 0.2397, 0.7551, 0.0869], ["Ge", 0.4949, 0.0055, 0.0906], ["Ge", 0.7512, 0.2484, 0.0856], ["Ge", 0.5103, 0.4934, 0.0896], ["Ge", 0.7405, 0.7576, 0.0896], ["Ge", 0.1311, 0.3837, 0.0444], ["Ge", 0.3656, 0.118, 0.0447], ["Ge", 0.1096, 0.8926, 0.0396], ["Ge", 0.3812, 0.6217, 0.0509], ["Ge", 0.6281, 0.3713, 0.0384], ["Ge", 0.8789, 0.13, 0.0368], ["Ge", 0.6083, 0.8811, 0.0444], ["Ge", 0.8746, 0.64, 0.048], ["Ge", 0.9999, 0.2885, 0.9938], ["Ge", 0.2661, 0.9811, 0.9922], ["Ge", 0.9578, 0.7846, 0.9968], ["Ge", 0.2936, 0.4765, 0.0037], ["Ge", 0.4762, 0.2491, 0.999], ["Ge", 0.7493, 0.9833, 0.9974], ["Ge", 0.4616, 0.7676, 0.0029], ["Ge", 0.7784, 0.5, 0.0017], ["O", 0.7682, 0.5815, 0.9548], ["O", 0.8326, 0.7947, 0.5805], ["Zr", 0.8682, 0.3917, 0.7667], ["O", 0.2415, 0.0474, 0.939], ["Zr", 0.5541, 0.4085, 0.719], ["O", 0.1342, 0.6208, 0.8239], ["O", 0.6207, 0.4039, 0.6535], ["Zr", 0.4169, 0.4128, 0.5286], ["O", 0.7545, 0.0909, 0.7534], ["N", 0.4381, 0.95, 0.5893], ["O", 0.8042, 0.0161, 0.8721], ["O", 0.25, 0.4774, 0.5417], ["Zr", 0.4393, 0.8266, 0.5364], ["O", 0.8306, 0.499, 0.8174], ["N", 0.5003, 0.4866, 0.5834], ["O", 0.5057, 0.774, 0.7417], ["O", 0.1064, 0.8218, 0.8907], ["O", 0.0749, 0.6318, 0.5787], ["Zr", 0.2977, 0.2516, 0.6452], ["N", 0.9835, 0.504, 0.7345], ["Zr", 0.225, 0.7158, 0.9379], ["O", 0.0063, 0.059, 0.5963], ["O", 0.6714, 0.9189, 0.6391], ["N", 0.2046, 0.4108, 0.629], ["N", 0.2041, 0.9048, 0.8031], ["O", 0.8499, 0.5483, 0.5444], ["Zr", 0.0408, 0.8622, 0.7834], ["Al", 0.7588, 0.3938, 0.8517], ["N", 0.7943, 0.8035, 0.7208], ["Zr", 0.4724, 0.3455, 0.8356], ["O", 0.6019, 0.8717, 0.9013], ["Zr", 0.9065, 0.6476, 0.5952], ["N", 0.899, 0.0516, 0.672], ["N", 0.8305, 0.8599, 0.9638], ["O", 0.239, 0.651, 0.6558], ["N", 0.1641, 0.2498, 0.6975], ["O", 0.9456, 0.764, 0.8257], ["Al", 0.3451, 0.8339, 0.6166], ["O", 0.2968, 0.6668, 0.7612], ["Zr", 0.3842, 0.1083, 0.5567], ["Zr", 0.3664, 0.1646, 0.9024], ["O", 0.6859, 0.1598, 0.6269], ["O", 0.7089, 0.6912, 0.4908], ["O", 0.8236, 0.1815, 0.5547], ["Al", 0.8262, 0.6536, 0.837], ["O", 0.9956, 0.0338, 0.933], ["Zr", 0.698, 0.7289, 0.9315], ["O", 0.6951, 0.6626, 0.8729], ["N", 0.2158, 0.2547, 0.5031], ["Zr", 0.867, 0.3668, 0.5363], ["O", 0.0586, 0.7095, 0.9656], ["O", 0.7139, 0.6928, 0.7973], ["O", 0.9607, 0.0103, 0.7672], ["Zr", 0.6534, 0.685, 0.7374], ["Al", 0.1368, 0.3802, 0.5269], ["O", 0.4788, 0.982, 0.5012], ["Zr", 0.8389, 0.1059, 0.8105], ["O", 0.4042, 0.3289, 0.6938], ["O", 0.4157, 0.0124, 0.7846], ["O", 0.8142, 0.3504, 0.6059], ["Zr", 0.563, 0.109, 0.7656], ["Zr", 0.9742, 0.4525, 0.9144], ["O", 0.0584, 0.7334, 0.7402], ["O", 0.7246, 0.06, 0.9469], ["O", 0.9346, 0.2919, 0.6734], ["Zr", 0.7995, 0.4317, 0.6642], ["O", 0.2144, 0.9011, 0.6367], ["O", 0.9672, 0.7759, 0.6498], ["O", 0.8351, 0.3727, 0.8973], ["O", 0.6137, 0.444, 0.8544], ["N", 0.3336, 0.8398, 0.9794], ["O", 0.0304, 0.4584, 0.4965], ["Zr", 0.5328, 0.0491, 0.6448], ["N", 0.5218, 0.5386, 0.4963], ["Zr", 0.8621, 0.1742, 0.6198], ["Zr", 0.3658, 0.8269, 0.7794], ["O", 0.6665, 0.1192, 0.4675], ["Zr", 0.6205, 0.0499, 0.884], ["Zr", 0.1115, 0.1209, 0.5419], ["Al", 0.8537, 0.9931, 0.9239], ["Zr", 0.9188, 0.6786, 0.7017], ["Al", 0.6925, 0.8542, 0.5881], ["O", 0.6936, 0.9645, 0.5496], ["O", 0.2334, 0.1052, 0.8573], ["N", 0.4761, 0.2812, 0.7723], ["Al", 0.2596, 0.9691, 0.6858], ["O", 0.3781, 0.3877, 0.4587], ["O", 0.2028, 0.4059, 0.7953], ["N", 0.5781, 0.0403, 0.7066], ["N", 0.4891, 0.2539, 0.5403], ["O", 0.3727, 0.3563, 0.9806], ["O", 0.9217, 0.6134, 0.8823], ["O", 0.762, 0.58, 0.7007], ["Al", 0.4566, 0.8475, 0.88], ["O", 0.3234, 0.7346, 0.5741], ["O", 0.8332, 0.3059, 0.4777], ["O", 0.53, 0.2085, 0.8731], ["O", 0.3443, 0.7585, 0.8965], ["N", 0.5081, 0.5697, 0.6944], ["O", 0.7742, 0.273, 0.8175], ["N", 0.9783, 0.2479, 0.7752], ["Al", 0.0505, 0.6893, 0.8659], ["Zr", 0.0294, 0.9406, 0.6437], ["O", 0.5805, 0.5269, 0.7713], ["Zr", 0.7508, 0.9696, 0.7009], ["O", 0.314, 0.8566, 0.716], ["O", 0.0671, 0.3833, 0.8623], ["O", 0.6866, 0.3965, 0.5404], ["Zr", 0.7948, 0.0493, 0.5132], ["O", 0.4772, 0.7755, 0.8296], ["O", 0.2904, 0.5673, 0.9596], ["Zr", 0.5657, 0.6116, 0.8281], ["Zr", 0.6607, 0.5795, 0.5375], ["O", 0.4379, 0.0037, 0.8782], ["N", 0.3182, 0.3189, 0.8707], ["O", 0.4504, 0.7498, 0.6461], ["O", 0.0108, 0.0993, 0.8464], ["Zr", 0.557, 0.5941, 0.631], ["O", 0.0311, 0.3002, 0.5565], ["O", 0.4801, 0.161, 0.9529], ["O", 0.2273, 0.4752, 0.7183], ["O", 0.2462, 0.0183, 0.5296], ["O", 0.9474, 0.5387, 0.6506], ["O", 0.465, 0.2043, 0.6183], ["O", 0.2449, 0.1751, 0.59], ["O", 0.7281, 0.5902, 0.6149], ["O", 0.5545, 0.7055, 0.9634], ["O", 0.2203, 0.1705, 0.7793], ["O", 0.1131, 0.0032, 0.6989], ["N", 0.9864, 0.0662, 0.4987], ["Zr", 0.2259, 0.578, 0.5979], ["Zr", 0.1037, 0.242, 0.825], ["O", 0.0634, 0.3093, 0.9438], ["O", 0.6476, 0.0575, 0.8212], ["O", 0.9028, 0.4155, 0.9818], ["Al", 0.2765, 0.0475, 0.8068], ["Zr", 0.604, 0.3125, 0.5912], ["Zr", 0.2343, 0.4806, 0.8575], ["Zr", 0.1141, 0.9985, 0.8915], ["Zr", 0.0109, 0.1473, 0.718], ["Zr", 0.0909, 0.4159, 0.6771], ["O", 0.1384, 0.581, 0.9001], ["O", 0.3375, 0.769, 0.4873], ["O", 0.3525, 0.0805, 0.6707], ["O", 0.7378, 0.3594, 0.7239], ["Zr", 0.287, 0.3126, 0.7439], ["N", 0.8436, 0.9026, 0.4677], ["O", 0.403, 0.5214, 0.8359], ["Zr", 0.1383, 0.5705, 0.7635], ["Zr", 0.3623, 0.6777, 0.6994], ["O", 0.5854, 0.7415, 0.5674]]}, "structure_after_r2scan": {"lattice_angstrom": [[11.361, 0.0, 0.0], [0.0, 11.361, 0.0], [0.0, 0.0, 31.696]], "sites_fractional": [["Ge", 0.9746, 0.9753, 0.4521], ["Ge", 0.265, 0.2679, 0.4509], ["Ge", 0.0575, 0.5362, 0.4505], ["Ge", 0.2326, 0.7106, 0.45], ["Ge", 0.5281, 0.0168, 0.4523], ["Ge", 0.7436, 0.2319, 0.4388], ["Ge", 0.4879, 0.4948, 0.446], ["Ge", 0.7727, 0.763, 0.4507], ["Ge", 0.1303, 0.378, 0.4025], ["Ge", 0.3804, 0.1264, 0.4076], ["Ge", 0.1277, 0.8693, 0.4087], ["Ge", 0.3718, 0.6236, 0.3997], ["Ge", 0.6234, 0.3775, 0.4017], ["Ge", 0.8832, 0.1146, 0.3983], ["Ge", 0.626, 0.8687, 0.4049], ["Ge", 0.8889, 0.6238, 0.4074], ["Ge", 0.0027, 0.2526, 0.3585], ["Ge", 0.2518, 0.9989, 0.3625], ["Ge", 0.0031, 0.7519, 0.3602], ["Ge", 0.2508, 0.4974, 0.3566], ["Ge", 0.4986, 0.2492, 0.3591], ["Ge", 0.7468, 0.9955, 0.3583], ["Ge", 0.4994, 0.7517, 0.3588], ["Ge", 0.7571, 0.5032, 0.3607], ["Ge", 0.125, 0.125, 0.3136], ["Ge", 0.375, 0.375, 0.3136], ["Ge", 0.125, 0.625, 0.3136], ["Ge", 0.375, 0.875, 0.3136], ["Ge", 0.625, 0.125, 0.3136], ["Ge", 0.875, 0.375, 0.3136], ["Ge", 0.625, 0.625, 0.3136], ["Ge", 0.875, 0.875, 0.3136], ["Ge", 0.0, 0.0, 0.2688], ["Ge", 0.25, 0.25, 0.2688], ["Ge", 0.0, 0.5, 0.2688], ["Ge", 0.25, 0.75, 0.2688], ["Ge", 0.5, 0.0, 0.2688], ["Ge", 0.75, 0.25, 0.2688], ["Ge", 0.5, 0.5, 0.2688], ["Ge", 0.75, 0.75, 0.2688], ["Ge", 0.125, 0.375, 0.224], ["Ge", 0.375, 0.125, 0.224], ["Ge", 0.125, 0.875, 0.224], ["Ge", 0.375, 0.625, 0.224], ["Ge", 0.625, 0.375, 0.224], ["Ge", 0.875, 0.125, 0.224], ["Ge", 0.625, 0.875, 0.224], ["Ge", 0.875, 0.625, 0.224], ["Ge", 0.0, 0.25, 0.1792], ["Ge", 0.25, 0.0, 0.1792], ["Ge", 0.0, 0.75, 0.1792], ["Ge", 0.25, 0.5, 0.1792], ["Ge", 0.5, 0.25, 0.1792], ["Ge", 0.75, 0.0, 0.1792], ["Ge", 0.5, 0.75, 0.1792], ["Ge", 0.75, 0.5, 0.1792], ["Ge", 0.125, 0.125, 0.1344], ["Ge", 0.375, 0.375, 0.1344], ["Ge", 0.125, 0.625, 0.1344], ["Ge", 0.375, 0.875, 0.1344], ["Ge", 0.625, 0.125, 0.1344], ["Ge", 0.875, 0.375, 0.1344], ["Ge", 0.625, 0.625, 0.1344], ["Ge", 0.875, 0.875, 0.1344], ["Ge", 0.9956, 0.0085, 0.0884], ["Ge", 0.2464, 0.248, 0.09], ["Ge", 0.999, 0.5055, 0.0908], ["Ge", 0.2388, 0.7567, 0.0883], ["Ge", 0.4951, 0.0041, 0.0908], ["Ge", 0.751, 0.2467, 0.0864], ["Ge", 0.5101, 0.493, 0.0906], ["Ge", 0.7408, 0.7563, 0.0899], ["Ge", 0.1261, 0.3807, 0.0473], ["Ge", 0.3616, 0.1124, 0.0452], ["Ge", 0.1078, 0.8876, 0.04], ["Ge", 0.3801, 0.6238, 0.0539], ["Ge", 0.6254, 0.3671, 0.0395], ["Ge", 0.8749, 0.1243, 0.0374], ["Ge", 0.6053, 0.8765, 0.0442], ["Ge", 0.8726, 0.6355, 0.0486], ["Ge", 0.9973, 0.2818, 0.9976], ["Ge", 0.2634, 0.9725, 0.9926], ["Ge", 0.9572, 0.777, 0.9979], ["Ge", 0.2871, 0.479, 0.0099], ["Ge", 0.4688, 0.2485, 0.0017], ["Ge", 0.748, 0.9746, 0.9974], ["Ge", 0.4598, 0.7611, 0.0034], ["Ge", 0.7777, 0.4911, 0.0044], ["O", 0.7598, 0.57, 0.9578], ["O", 0.8353, 0.7841, 0.5809], ["Zr", 0.8632, 0.3745, 0.7683], ["O", 0.24, 0.0331, 0.939], ["Zr", 0.5513, 0.3926, 0.7196], ["O", 0.1295, 0.5999, 0.8245], ["O", 0.6205, 0.3914, 0.654], ["Zr", 0.4164, 0.4029, 0.5306], ["O", 0.7513, 0.0733, 0.7525], ["N", 0.4343, 0.9357, 0.589], ["O", 0.8051, 0.0, 0.8721], ["O", 0.2473, 0.4644, 0.5417], ["Zr", 0.439, 0.8126, 0.5366], ["O", 0.8302, 0.48, 0.8201], ["N", 0.4882, 0.471, 0.5869], ["O", 0.5032, 0.7563, 0.7444], ["O", 0.1057, 0.8043, 0.891], ["O", 0.0747, 0.6169, 0.5804], ["Zr", 0.297, 0.2382, 0.6445], ["N", 0.9755, 0.4857, 0.7351], ["Zr", 0.2216, 0.7045, 0.9382], ["O", 0.0049, 0.0463, 0.5967], ["O", 0.6696, 0.9051, 0.6381], ["N", 0.2018, 0.3951, 0.6294], ["N", 0.1991, 0.8873, 0.8043], ["O", 0.8512, 0.536, 0.5444], ["Zr", 0.0367, 0.8439, 0.7837], ["Al", 0.7569, 0.3751, 0.8539], ["N", 0.7885, 0.7862, 0.7213], ["Zr", 0.4737, 0.3288, 0.8352], ["O", 0.6041, 0.8561, 0.9015], ["Zr", 0.9064, 0.6349, 0.5958], ["N", 0.8979, 0.0331, 0.6721], ["N", 0.8281, 0.8487, 0.9652], ["O", 0.2396, 0.634, 0.6561], ["N", 0.1607, 0.2336, 0.6966], ["O", 0.9433, 0.7455, 0.8272], ["Al", 0.3437, 0.8184, 0.6167], ["O", 0.2902, 0.6511, 0.7612], ["Zr", 0.3825, 0.0945, 0.5556], ["Zr", 0.3671, 0.1484, 0.902], ["O", 0.6844, 0.1461, 0.6282], ["O", 0.7122, 0.6835, 0.4918], ["O", 0.8184, 0.171, 0.5563], ["Al", 0.8249, 0.6355, 0.8387], ["O", 0.9965, 0.0151, 0.9329], ["Zr", 0.6959, 0.7162, 0.9327], ["O", 0.6943, 0.6459, 0.8745], ["N", 0.2131, 0.2443, 0.5028], ["Zr", 0.8629, 0.3545, 0.5382], ["O", 0.0567, 0.7001, 0.9673], ["O", 0.7133, 0.6713, 0.7982], ["O", 0.9586, 0.9922, 0.7674], ["Zr", 0.6501, 0.6673, 0.7382], ["Al", 0.1335, 0.3699, 0.526], ["O", 0.4761, 0.9725, 0.5018], ["Zr", 0.8366, 0.088, 0.8096], ["O", 0.4007, 0.3146, 0.694], ["O", 0.4123, 0.9947, 0.7863], ["O", 0.8134, 0.3366, 0.607], ["Zr", 0.5594, 0.0897, 0.7649], ["Zr", 0.9759, 0.4334, 0.9147], ["O", 0.0524, 0.7139, 0.7408], ["O", 0.7231, 0.0474, 0.9467], ["O", 0.931, 0.272, 0.6743], ["Zr", 0.7992, 0.4122, 0.6661], ["O", 0.2133, 0.883, 0.6374], ["O", 0.9652, 0.7588, 0.6507], ["O", 0.8334, 0.3561, 0.8999], ["O", 0.6124, 0.4277, 0.8565], ["N", 0.3284, 0.8297, 0.9821], ["O", 0.0281, 0.4486, 0.4956], ["Zr", 0.5295, 0.0342, 0.6445], ["N", 0.5197, 0.5337, 0.499], ["Zr", 0.861, 0.1585, 0.6209], ["Zr", 0.3623, 0.8092, 0.7808], ["O", 0.6602, 0.1088, 0.4662], ["Zr", 0.6221, 0.0325, 0.8819], ["Zr", 0.1091, 0.1103, 0.5423], ["Al", 0.8533, 0.9796, 0.9239], ["Zr", 0.9134, 0.6616, 0.7019], ["Al", 0.6947, 0.8437, 0.5868], ["O", 0.6949, 0.9551, 0.5488], ["O", 0.2323, 0.0899, 0.8565], ["N", 0.4729, 0.2622, 0.7719], ["Al", 0.2573, 0.9536, 0.686], ["O", 0.376, 0.383, 0.46], ["O", 0.198, 0.3869, 0.7955], ["N", 0.5731, 0.021, 0.7062], ["N", 0.4873, 0.2424, 0.5412], ["O", 0.3667, 0.3596, 0.9885], ["O", 0.9215, 0.5959, 0.8845], ["O", 0.7558, 0.5638, 0.6996], ["Al", 0.4581, 0.831, 0.8808], ["O", 0.3249, 0.719, 0.5743], ["O", 0.8255, 0.2859, 0.4807], ["O", 0.5301, 0.1895, 0.8721], ["O", 0.3485, 0.7433, 0.8996], ["N", 0.5056, 0.5562, 0.6965], ["O", 0.7698, 0.2538, 0.8199], ["N", 0.9715, 0.2286, 0.7762], ["Al", 0.0495, 0.6712, 0.8664], ["Zr", 0.0277, 0.9234, 0.6432], ["O", 0.5784, 0.5061, 0.7728], ["Zr", 0.7475, 0.9517, 0.6999], ["O", 0.3132, 0.8441, 0.7174], ["O", 0.0681, 0.3617, 0.8645], ["O", 0.6825, 0.389, 0.543], ["Zr", 0.791, 0.0468, 0.5126], ["O", 0.4752, 0.7574, 0.8311], ["O", 0.2863, 0.5648, 0.965], ["Zr", 0.5653, 0.5939, 0.8293], ["Zr", 0.6651, 0.573, 0.539], ["O", 0.4387, 0.9862, 0.8804], ["N", 0.321, 0.3028, 0.8708], ["O", 0.4497, 0.7371, 0.6469], ["O", 0.009, 0.0815, 0.8465], ["Zr", 0.5541, 0.5785, 0.6326], ["O", 0.0293, 0.2912, 0.5564], ["O", 0.4686, 0.1698, 0.9542], ["O", 0.2207, 0.4565, 0.7188], ["O", 0.2425, 0.009, 0.5284], ["O", 0.9419, 0.5227, 0.6507], ["O", 0.4649, 0.1902, 0.6185], ["O", 0.2445, 0.1622, 0.5895], ["O", 0.7207, 0.5822, 0.6108], ["O", 0.5509, 0.6955, 0.9646], ["O", 0.2141, 0.1517, 0.778], ["O", 0.1103, 0.9855, 0.6989], ["N", 0.9814, 0.0583, 0.5001], ["Zr", 0.2269, 0.5616, 0.5983], ["Zr", 0.0995, 0.2244, 0.8242], ["O", 0.0637, 0.2967, 0.9483], ["O", 0.6474, 0.0341, 0.82], ["O", 0.9009, 0.4069, 0.9846], ["Al", 0.2715, 0.031, 0.8059], ["Zr", 0.6031, 0.2974, 0.5927], ["Zr", 0.2346, 0.4619, 0.8573], ["Zr", 0.113, 0.982, 0.8903], ["Zr", 0.0086, 0.1293, 0.7179], ["Zr", 0.0883, 0.3988, 0.6769], ["O", 0.1414, 0.5646, 0.9011], ["O", 0.3323, 0.7598, 0.4877], ["O", 0.3492, 0.0656, 0.6705], ["O", 0.7343, 0.3419, 0.7252], ["Zr", 0.283, 0.2947, 0.7433], ["N", 0.8426, 0.8951, 0.4684], ["O", 0.4014, 0.5041, 0.8363], ["Zr", 0.1335, 0.5528, 0.7637], ["Zr", 0.3607, 0.666, 0.6999], ["O", 0.5859, 0.7346, 0.5661]]}, "definitions": "The barrier for holes is the channel's valence edge less the insulator's, and that for electrons is the insulator's conduction edge less the channel's. By our own rule, the glass's valence edge passes over one filled level for every 20 anions, which in oxides usually puts it 0.2 to 0.7 eV under the highest, and with nitrogen can put it further. Its conduction edge passes over up to as many empty levels that are spread over fewer than ten atoms.", "run_times": ["r²SCAN and HSE06 on the channel's crystal in our DFT code (8 atoms): 44 s on 16 vCPUs (Intel Xeon).", "melt, quench and vibrations of the glass with PET-MAD, 6 runs (109 atoms): 1,829 to 2,073 s each on 4 vCPUs (AMD EPYC).", "r²SCAN relaxation of the glass in our DFT code, 6 runs (109 atoms): 206 to 485 s each on 16 vCPUs (AMD EPYC, Intel Xeon).", "levels of the glass in our DFT code, once with HSE06 and twice with dielectric-dependent PBE0, 6 runs (109 atoms): 236 to 750 s each on 16 vCPUs (AMD EPYC, Intel Xeon).", "melt and quench of the insulator on the channel with PET-MAD, 10 runs (239 atoms): 1,208 to 2,000 s each on 16 vCPUs (AMD EPYC).", "r²SCAN relaxation of the stack in our DFT code, 10 runs (239 atoms): 218 to 669 s each on 16 vCPUs (AMD EPYC, Intel Xeon)."]}